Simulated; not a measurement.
{"material": "PdH on Si(001)", "family": "metallic compounds on silicon and germanium", "design": {"semiconductor": "Si", "face": "(001)", "contact": "PdH"}, "name": "PdH on Si(001)", "semiconductor": "Si", "semiconductor_face": "(001)", "contact": "PdH", "contact_structure": "relaxed from COD 1539199", "contact_space_group": "Fm-3m", "spin": "none, so any magnetic order is left out", "terminating_element": null, "segregated_element": null, "method": "Periodic cells of alternating semiconductor and contact, each with two interfaces and its own orientation of the contact, which takes the strain. The learned potential PET-MAD chose each cell's endings and arrangement. Our DFT code then relaxed all but the semiconductor's middle in r²SCAN (PAW, 480 eV). A barrier joins r²SCAN's Fermi level to the bulk's HSE06 band edges through the electrostatic potential in that middle, with spin–orbit coupling in the valence edge. It and the interface energy are means of the cell's two interfaces. The interface energy is against the bulk semiconductor and the strained contact, whose strain energy is the learned potential's, at the chemical potentials given, which are in the middle of any range that is left free, and against the pure element for any added atoms. That with no reservoir has each cell at the potentials that favour it least, of those that the two crystals allow. A relaxation has settled once its forces are under 0.12 eV/Å and the next step promises under 0.03 eV, or once they are under 0.35 eV/Å and two steps have gained under 0.03 eV.", "check_against_measurements": {"summary": "This method failed its comparison with measurements on such contacts. Against published barriers of 12 compound contacts on Si and Ge, half of them sputtered nitrides and most with one reading, it was 0.30 eV off (root mean square). The difference between two contacts was 0.36 eV off, which is worse than the 0.26 eV of predicting none, and had the right sign in only 7 of 18 pairs that differ by 0.2 eV or more. Three of the nitrides, including the worst miss, had an amorphous layer at the interface, which the calculation lacks, but it fails without them too. SiGe and interface energies are unchecked. So these values are this method's, and aren't known to be a real contact's.", "properties": {}}, "notes": ["every interface is clean and at 0 K; the search lets the outer 3 to 4 Å of each crystal mix, which for a reactive metal can take up most or all of the contact, as that may be only 11 Å thick", "the search is short and can miss the lowest arrangement, and the barriers have no image lowering or band bending", "the k-mesh is shifted to leave out the zone's centre, so states at a band's very edge aren't sampled; a negative barrier means that the Fermi level lies in the band, and its size is rough", "VASP supplied the band edges' small steps from the k-mesh to the true extrema, and the spin–orbit shift"], "caution": "Some of these results are doubtful; see the notes after them.", "electron_barrier_eV": 0.64, "hole_barrier_eV": 0.48, "hse06_band_gap_eV": 1.12, "interface_energy_J_per_m2": -0.9, "interface_energy_with_no_reservoir_J_per_m2": -0.82, "values_are": "means over the cells", "cells_without_a_result": 0, "barrier_standard_error_eV": 0.07, "barrier_standard_error_is": "from the 0.14 eV by which such a contact's cells usually scatter", "chemical_potentials_against_the_elements_eV": {"Si": 0.0, "Pd": -0.07, "H": -0.07}, "cells": [{"contact_face": "(110)", "contact_strains_percent": [-0.5, -6.2], "area_angstrom2": 44.4, "formula": "H27Pd36Si54", "electron_barrier_eV": 0.66, "hole_barrier_eV": 0.46, "interface_energy_J_per_m2": -1.13, "rough_electron_barriers_at_the_semiconductors_upper_and_lower_faces_from_the_field_in_its_middle_eV": [0.54, 0.78], "k_mesh": [6, 4, 1], "largest_force_eV_per_angstrom": 0.081, "relaxation_settled": true, "thickest_mixed_layer_angstrom": 3.1, "contact_atoms": 63, "contact_atoms_over_3.6_angstrom_from_the_semiconductors": 28, "structure_from_the_learned_potential": {"lattice_angstrom": [[3.846, 3.846, 0.0], [-7.693, 3.846, 0.0], [0.766, -1.844, 37.567]], "species": ["H", "H", "H", "H", "H", "H", "H", "H", "H", "H", "Pd", "Pd", "Pd", "Pd", "Pd", "Si", "Si", "Pd", "Si", "Si", "Pd", "Pd", "Pd", "Pd", "Si", "Si", "Si", "Si", "Si", "Si", "Si", "Si", "Si", "Si", "Si", "Si", "Si", "Si", "Si", "Si", "Si", "Si", "Si", "Si", "Si", "Si", "Si", "Si", "Si", "Si", "Si", "Si", "Si", "Si", "Si", "Si", "Si", "Si", "Si", "Si", "Si", "Si", "Si", "Si", "Si", "Si", "Si", "Si", "Si", "Si", "Pd", "Si", "Pd", "Pd", "Pd", "Pd", "Pd", "Si", "Si", "H", "Si", "Pd", "Pd", "Pd", "Pd", "H", "H", "H", "H", "Pd", "Pd", "H", "H", "H", "H", "Pd", "Pd", "Pd", "Pd", "Pd", "Pd", "H", "H", "H", "H", "Pd", "Pd", "Pd", "Pd", "H", "H", "H", "H", "Pd", "Pd", "Pd", "Pd"], "cartesian_positions_angstrom": [[-6.275, 4.804, -19.295], [-0.441, 4.114, -20.245], [0.003, 3.842, -16.746], [-1.8, 1.887, -16.608], [-4.64, 4.815, -16.41], [-2.85, 6.821, -16.466], [0.661, 1.877, -14.692], [-2.319, 4.264, -15.266], [1.504, 3.948, -15.19], [-4.411, 2.395, -15.091], [-6.036, 3.486, -14.828], [-0.072, 3.613, -14.284], [-3.676, 5.033, -14.244], [1.554, 1.855, -12.952], [-3.677, 2.315, -13.368], [-4.154, 7.246, -13.37], [-1.931, 3.977, -12.919], [-1.158, 1.714, -12.351], [-4.605, 4.157, -12.148], [0.745, 4.124, -11.971], [-2.368, 6.16, -11.986], [2.887, 3.24, -10.986], [-1.18, 3.851, -10.581], [-3.801, 2.517, -10.394], [-0.189, 1.554, -10.13], [-3.7, 5.092, -10.06], [-1.73, 5.74, -8.87], [1.872, 1.939, -8.975], [-2.099, 2.0, -8.778], [-5.766, 3.864, -7.551], [1.885, 3.832, -7.524], [-1.857, 3.881, -7.404], [-3.856, 3.864, -6.135], [3.838, 3.843, -6.167], [0.039, 3.836, -6.076], [-3.846, 5.77, -4.76], [0.0, 1.923, -4.76], [0.0, 5.77, -4.76], [-1.923, 1.923, -3.4], [-1.923, 5.77, -3.4], [1.923, 1.923, -3.4], [-1.923, 3.846, -2.04], [-5.77, 3.846, -2.04], [1.923, 3.846, -2.04], [3.846, 3.846, -0.68], [0.0, 3.846, -0.68], [-3.846, 3.846, -0.68], [0.0, 1.923, 0.68], [0.0, 5.77, 0.68], [-3.846, 5.77, 0.68], [-1.923, 5.77, 2.04], [1.923, 1.923, 2.04], [-1.923, 1.923, 2.04], [-5.77, 3.846, 3.4], [1.923, 3.846, 3.4], [-1.923, 3.846, 3.4], [0.0, 3.846, 4.76], [-3.846, 3.846, 4.76], [0.0, 0.0, 4.76], [-0.031, 5.769, 6.138], [-3.87, 5.767, 6.093], [0.053, 1.925, 6.14], [-1.901, 1.935, 7.427], [-2.008, 5.755, 7.481], [-5.697, 5.742, 7.56], [1.954, 3.899, 8.825], [-2.01, 3.822, 8.831], [-5.859, 3.776, 8.934], [-0.032, 4.162, 10.02], [-3.92, 2.842, 10.08], [-4.692, 5.789, 10.337], [-0.095, 0.482, 10.309], [-2.418, 4.273, 11.302], [-5.87, 3.342, 11.522], [0.498, 2.394, 11.691], [0.101, 5.297, 12.142], [2.848, 3.92, 12.546], [-4.664, 5.284, 12.625], [-1.62, 2.399, 12.703], [1.003, 3.77, 12.951], [-1.958, 5.738, 13.521], [-3.345, 3.599, 13.837], [-6.23, 4.406, 14.13], [-0.404, 3.593, 14.317], [-4.012, 6.091, 14.839], [0.688, 2.099, 15.052], [2.632, 3.775, 15.084], [-3.389, 2.533, 15.342], [-1.093, 4.204, 15.853], [-1.202, 5.979, 15.727], [-0.4, 1.114, 16.191], [0.573, 4.38, 17.266], [-2.887, 7.394, 16.374], [-1.853, 2.044, 16.74], [-3.929, 5.053, 16.381], [1.498, 3.118, 16.34], [-2.649, 3.63, 16.588], [1.561, 5.275, 18.415], [-5.379, 4.412, 17.274], [-0.488, 3.485, 18.381], [-3.304, 6.2, 17.768], [-3.598, 2.59, 18.692], [1.556, 1.255, 18.718], [-2.245, 4.624, 18.154], [3.184, 3.539, 18.48], [-2.994, 4.004, 19.759], [2.164, 2.595, 19.661], [-1.134, 5.971, 19.827], [0.279, 0.626, 19.823], [-4.273, 5.188, 20.049], [0.593, 4.19, 19.798], [-2.241, 7.236, 20.388], [-1.426, 2.514, 19.691], [-4.007, 6.899, 22.446], [1.447, 5.112, 21.254], [-5.045, 4.353, 21.616], [-0.471, 3.228, 21.19]]}, "structure_relaxed_in_r2scan": {"lattice_angstrom": [[3.846, 3.846, 0.0], [-7.693, 3.846, 0.0], [0.781, -1.866, 37.604]], "species": ["H", "H", "H", "H", "H", "H", "H", "H", "H", "H", "Pd", "Pd", "Pd", "Pd", "Pd", "Si", "Si", "Pd", "Si", "Si", "Pd", "Pd", "Pd", "Pd", "Si", "Si", "Si", "Si", "Si", "Si", "Si", "Si", "Si", "Si", "Si", "Si", "Si", "Si", "Si", "Si", "Si", "Si", "Si", "Si", "Si", "Si", "Si", "Si", "Si", "Si", "Si", "Si", "Si", "Si", "Si", "Si", "Si", "Si", "Si", "Si", "Si", "Si", "Si", "Si", "Si", "Si", "Si", "Si", "Si", "Si", "Pd", "Si", "Pd", "Pd", "Pd", "Pd", "Pd", "Si", "Si", "H", "Si", "Pd", "Pd", "Pd", "Pd", "H", "H", "H", "H", "Pd", "Pd", "H", "H", "H", "H", "Pd", "Pd", "Pd", "Pd", "Pd", "Pd", "H", "H", "H", "H", "Pd", "Pd", "Pd", "Pd", "H", "H", "H", "H", "Pd", "Pd", "Pd", "Pd"], "cartesian_positions_angstrom": [[-6.363, 4.83, -19.369], [-0.45, 4.136, -20.3], [-0.041, 3.857, -16.78], [-1.751, 1.881, -16.64], [-4.678, 4.895, -16.602], [-2.593, 6.642, -16.522], [0.618, 1.964, -14.776], [-2.38, 4.242, -15.299], [1.526, 3.919, -15.224], [-4.39, 2.455, -15.059], [-6.06, 3.468, -14.884], [-0.051, 3.66, -14.326], [-3.65, 5.003, -14.227], [1.536, 1.805, -13.039], [-3.701, 2.318, -13.328], [-4.125, 7.232, -13.364], [-1.895, 3.974, -12.883], [-1.149, 1.701, -12.324], [-4.58, 4.234, -12.088], [0.721, 4.055, -12.008], [-2.343, 6.2, -11.973], [2.854, 3.177, -11.021], [-1.173, 3.848, -10.552], [-3.802, 2.56, -10.359], [-0.233, 1.501, -10.099], [-3.668, 5.108, -10.009], [-1.712, 5.744, -8.835], [1.833, 1.941, -8.976], [-2.111, 1.996, -8.741], [-5.766, 3.872, -7.539], [1.863, 3.829, -7.511], [-1.854, 3.884, -7.386], [-3.855, 3.868, -6.127], [3.832, 3.844, -6.165], [0.034, 3.832, -6.057], [-3.846, 5.77, -4.76], [0.0, 1.923, -4.76], [0.0, 5.77, -4.76], [-1.923, 1.923, -3.4], [-1.923, 5.77, -3.4], [1.923, 1.923, -3.4], [-1.923, 3.846, -2.04], [-5.77, 3.846, -2.04], [1.923, 3.846, -2.04], [3.846, 3.846, -0.68], [0.0, 3.846, -0.68], [-3.846, 3.846, -0.68], [0.0, 1.923, 0.68], [0.0, 5.77, 0.68], [-3.846, 5.77, 0.68], [-1.923, 5.77, 2.04], [1.923, 1.923, 2.04], [-1.923, 1.923, 2.04], [-5.77, 3.846, 3.4], [1.923, 3.846, 3.4], [-1.923, 3.846, 3.4], [0.0, 3.846, 4.76], [-3.846, 3.846, 4.76], [0.0, 0.0, 4.76], [-0.038, 5.769, 6.131], [-3.869, 5.773, 6.093], [0.046, 1.926, 6.132], [-1.91, 1.938, 7.412], [-2.005, 5.768, 7.482], [-5.71, 5.749, 7.541], [1.936, 3.908, 8.809], [-2.022, 3.83, 8.812], [-5.858, 3.8, 8.921], [-0.046, 4.15, 10.004], [-3.897, 2.831, 10.038], [-4.672, 5.755, 10.323], [-0.112, 0.43, 10.285], [-2.4, 4.292, 11.315], [-5.837, 3.381, 11.474], [0.483, 2.353, 11.672], [0.108, 5.315, 12.127], [2.817, 3.906, 12.522], [-4.682, 5.305, 12.633], [-1.614, 2.396, 12.708], [0.951, 3.74, 12.957], [-2.052, 5.808, 13.442], [-3.31, 3.654, 13.84], [-6.278, 4.388, 14.078], [-0.356, 3.543, 14.294], [-4.092, 6.088, 14.859], [0.761, 2.111, 15.11], [2.611, 3.796, 15.095], [-3.388, 2.58, 15.335], [-1.191, 4.186, 15.746], [-1.213, 5.967, 15.579], [-0.398, 1.144, 16.154], [0.542, 4.406, 17.326], [-2.961, 7.459, 16.391], [-1.84, 1.975, 16.809], [-3.886, 4.978, 16.405], [1.49, 3.156, 16.395], [-2.62, 3.573, 16.619], [1.588, 5.245, 18.493], [-5.403, 4.399, 17.223], [-0.481, 3.472, 18.4], [-3.29, 6.171, 17.698], [-3.553, 2.638, 18.692], [1.584, 1.313, 18.702], [-2.169, 4.605, 18.202], [3.258, 3.451, 18.558], [-2.983, 4.019, 19.716], [2.186, 2.591, 19.718], [-1.136, 5.996, 19.79], [0.336, 0.595, 19.811], [-4.269, 5.193, 20.151], [0.67, 4.143, 19.754], [-2.217, 7.224, 20.489], [-1.431, 2.524, 19.691], [-4.008, 6.898, 22.528], [1.471, 4.992, 21.339], [-4.974, 4.322, 21.648], [-0.518, 3.203, 21.188]]}}, {"contact_face": "(100)", "contact_strains_percent": [-1.1, -1.1], "area_angstrom2": 74.0, "formula": "H55Pd65Si95", "electron_barrier_eV": 0.65, "hole_barrier_eV": 0.47, "interface_energy_J_per_m2": -0.94, "depth_of_the_deepest_atom_whose_bonding_differs_from_the_bulks_angstrom": 4.0, "k_mesh": [4, 4, 1], "largest_force_eV_per_angstrom": 0.052, "relaxation_settled": true, "thickest_mixed_layer_angstrom": 4.6, "contact_atoms": 120, "contact_atoms_over_3.6_angstrom_from_the_semiconductors": 54, "structure_from_the_learned_potential": {"lattice_angstrom": [[3.846, 7.693, 0.0], [-7.693, 3.846, 0.0], [0.142, 3.82, 40.809]], "species": ["H", "H", "H", "H", "H", "H", "H", "H", "Pd", "Pd", "Pd", "Si", "H", "Pd", "H", "Pd", "Pd", "Pd", "Pd", "Pd", "H", "Si", "Si", "Si", "Si", "Pd", "Pd", "Pd", "Pd", "H", "Pd", "Si", "Pd", "Pd", "Pd", "Pd", "Si", "Pd", "Si", "Si", "Si", "Si", "Si", "Si", "Si", "Si", "Si", "Si", "Si", "Si", "Si", "Si", "Si", "Si", "Si", "Si", "Si", "Si", "Si", "Si", "Si", "Si", "Si", "Si", "Si", "Si", "Si", "Si", "Si", "Si", "Si", "Si", "Si", "Si", "Si", "Si", "Si", "Si", "Si", "Si", "Si", "Si", "Si", "Si", "Si", "Si", "Si", "Si", "Si", "Si", "Si", "Si", "Si", "Si", "Si", "Si", "Si", "Si", "Si", "Si", "Si", "Si", "Si", "Si", "Si", "Si", "Si", "Si", "Si", "Si", "Si", "Si", "Si", "Si", "Si", "Si", "Si", "Si", "Pd", "Si", "Si", "Si", "Pd", "Pd", "H", "Pd", "Pd", "Pd", "Si", "Pd", "Pd", "Pd", "Si", "Pd", "Si", "Si", "Si", "Pd", "Pd", "H", "Pd", "Pd", "Pd", "H", "Pd", "H", "Pd", "Pd", "H", "H", "H", "Pd", "H", "H", "H", "H", "H", "H", "H", "H", "H", "Pd", "H", "Pd", "H", "Pd", "H", "Pd", "H", "Pd", "H", "Pd", "H", "Pd", "H", "Pd", "H", "Pd", "H", "Pd", "H", "Pd", "H", "Pd", "H", "Pd", "H", "Pd", "H", "Pd", "H", "Pd", "H", "Pd", "H", "Pd", "H", "Pd", "H", "Pd", "H", "Pd", "H", "Pd", "H", "Pd", "H", "Pd", "H", "Pd", "H", "Pd", "H", "Pd", "H"], "cartesian_positions_angstrom": [[-1.343, 7.441, -17.963], [-0.091, 4.327, -17.168], [-3.493, 10.311, -17.137], [1.861, 7.074, -17.118], [-2.409, 6.297, -17.035], [-0.65, 1.86, -17.015], [-4.542, 7.671, -16.947], [-5.763, 5.179, -16.946], [-5.432, 3.146, -16.691], [0.673, 8.945, -16.747], [0.806, 2.857, -16.522], [-3.16, 3.663, -16.385], [-0.126, 6.386, -16.295], [-4.041, 5.976, -16.279], [-1.064, 9.085, -16.26], [3.245, 7.896, -16.141], [-1.304, 5.142, -16.032], [-3.582, 8.951, -15.818], [1.358, 5.873, -15.609], [-1.715, 2.629, -14.799], [-4.913, 9.158, -14.614], [-2.617, 7.042, -14.62], [-2.77, 10.839, -14.591], [1.249, 7.996, -14.507], [0.27, 4.013, -14.408], [-1.108, 8.904, -14.421], [-4.371, 3.972, -14.106], [-6.909, 5.445, -13.898], [-5.036, 7.511, -13.856], [-5.065, 5.683, -13.643], [-0.55, 6.308, -13.515], [-1.745, 4.003, -12.781], [-3.138, 5.946, -12.55], [-2.799, 1.717, -12.486], [2.106, 6.701, -12.468], [-2.687, 10.83, -12.221], [-0.465, 0.972, -11.992], [0.563, 4.014, -11.861], [-4.2, 3.75, -11.638], [-4.642, 7.69, -11.493], [-0.047, 7.415, -11.482], [-3.892, 9.63, -10.425], [0.022, 9.518, -10.211], [-3.885, 5.721, -10.208], [0.022, 2.344, -10.192], [0.06, 5.534, -10.102], [-1.981, 9.576, -8.957], [-1.944, 5.718, -8.847], [-1.909, 2.004, -8.831], [-5.783, 5.77, -8.845], [2.008, 5.819, -8.836], [-1.922, 7.681, -7.525], [-5.798, 3.806, -7.535], [1.958, 7.741, -7.488], [-5.724, 7.711, -7.483], [-1.96, 3.862, -7.418], [0.009, 7.7, -6.142], [-3.894, 3.842, -6.114], [-3.822, 7.688, -6.116], [-7.68, 3.847, -6.119], [0.018, 3.852, -6.127], [0.0, 9.616, -4.76], [-3.846, 5.77, -4.76], [-3.846, 9.616, -4.76], [0.0, 1.923, -4.76], [0.0, 5.77, -4.76], [1.923, 5.77, -3.4], [-1.923, 1.923, -3.4], [-1.923, 5.77, -3.4], [-1.923, 9.616, -3.4], [-5.77, 5.77, -3.4], [1.923, 7.693, -2.04], [-1.923, 3.846, -2.04], [-1.923, 7.693, -2.04], [-5.77, 3.846, -2.04], [-5.77, 7.693, -2.04], [-3.846, 7.693, -0.68], [-7.693, 3.846, -0.68], [0.0, 3.846, -0.68], [0.0, 7.693, -0.68], [-3.846, 3.846, -0.68], [-3.846, 9.616, 0.68], [0.0, 1.923, 0.68], [0.0, 5.77, 0.68], [0.0, 9.616, 0.68], [-3.846, 5.77, 0.68], [-1.923, 5.77, 2.04], [-1.923, 9.616, 2.04], [-5.77, 5.77, 2.04], [1.923, 5.77, 2.04], [-1.923, 1.923, 2.04], [-1.923, 7.693, 3.4], [-5.77, 3.846, 3.4], [-5.77, 7.693, 3.4], [1.923, 7.693, 3.4], [-1.923, 3.846, 3.4], [0.0, 3.846, 4.76], [0.0, 7.693, 4.76], [-3.846, 3.846, 4.76], [-3.846, 7.693, 4.76], [-3.846, 11.539, 4.76], [0.048, 5.774, 6.102], [-0.012, 9.609, 6.138], [-3.835, 5.775, 6.117], [-3.836, 9.624, 6.141], [-0.05, 1.919, 6.124], [-1.862, 5.782, 7.422], [-5.798, 5.764, 7.429], [-1.924, 9.612, 7.52], [-1.958, 1.905, 7.537], [1.943, 5.751, 7.526], [1.801, 3.78, 8.838], [-1.909, 3.902, 8.84], [-5.772, 3.878, 8.816], [-1.928, 7.656, 8.869], [1.847, 7.674, 8.956], [-3.89, 6.972, 10.024], [-3.773, 4.545, 10.106], [-4.668, 9.38, 10.167], [-0.061, 3.75, 10.298], [0.022, 0.092, 10.233], [-0.092, 7.515, 10.374], [-1.392, 5.671, 11.058], [-5.492, 3.374, 11.288], [1.832, 5.156, 11.503], [0.6, 1.889, 11.652], [-2.53, 8.161, 11.73], [-2.011, 1.024, 11.395], [-0.346, 9.255, 12.152], [-4.376, 6.032, 12.301], [-2.843, 3.62, 12.235], [0.594, 4.57, 12.56], [-4.706, 8.373, 12.776], [-4.001, 10.719, 12.624], [-2.286, 5.757, 13.427], [-0.852, 2.676, 13.309], [-5.894, 4.352, 13.481], [-0.384, 7.1, 13.489], [-1.791, 9.614, 14.108], [2.366, 7.078, 13.753], [-6.404, 6.5, 14.459], [-3.578, 7.284, 14.812], [-3.883, 4.488, 14.815], [-0.551, 8.434, 14.724], [2.282, 5.686, 14.78], [0.406, 5.554, 14.252], [-2.803, 1.754, 14.229], [-0.967, 4.5, 14.977], [-1.656, 0.859, 15.235], [-3.152, 8.89, 14.941], [2.256, 4.152, 15.786], [-6.666, 3.974, 15.681], [-1.875, 10.115, 15.879], [-2.216, 1.009, 15.838], [0.399, 1.871, 15.801], [-2.408, 3.742, 15.797], [-2.534, 7.202, 16.212], [-4.209, 5.719, 16.063], [-4.477, 10.612, 15.977], [0.264, 5.251, 16.407], [-0.302, 7.242, 16.547], [-2.393, 3.413, 17.526], [-1.634, 8.093, 17.978], [0.228, 2.174, 17.549], [1.258, 6.723, 17.91], [-4.76, 5.025, 17.552], [-3.695, 9.341, 17.828], [0.523, 8.373, 17.548], [-3.011, 5.135, 17.942], [3.07, 7.037, 17.665], [-0.597, 3.91, 17.859], [-1.858, 9.917, 17.662], [-5.446, 6.715, 17.824], [-0.918, 5.944, 17.42], [-3.975, 2.5, 17.354], [1.624, 4.587, 17.326], [-1.604, 1.684, 17.871], [-3.342, 7.481, 17.698], [-6.795, 4.254, 17.811], [-1.596, 1.388, 19.744], [-0.944, 5.876, 19.906], [-6.586, 4.32, 19.755], [2.045, 4.874, 19.93], [-4.073, 2.829, 19.888], [-3.483, 7.192, 19.658], [1.172, 6.432, 19.738], [-2.328, 3.543, 19.921], [-3.781, 9.344, 19.92], [0.567, 2.339, 19.677], [-1.337, 7.841, 19.808], [-4.773, 4.511, 19.747], [-0.368, 4.022, 19.652], [0.564, 8.318, 19.964], [-5.338, 6.937, 19.771], [2.901, 7.322, 19.698], [-2.816, 5.403, 19.773], [-1.96, 9.752, 19.887], [3.21, 7.628, 22.118], [-0.368, 4.06, 21.63], [-2.001, 9.947, 22.109], [-5.433, 6.889, 21.756], [0.444, 8.344, 21.968], [-2.957, 5.399, 22.112], [2.028, 5.021, 22.089], [-1.35, 1.581, 21.979], [-3.185, 7.327, 22.051], [-6.662, 4.472, 21.699], [-0.782, 5.769, 22.005], [-3.814, 2.423, 21.692], [0.501, 2.491, 21.946], [1.069, 6.572, 22.061], [-4.772, 4.919, 21.899], [-3.813, 9.153, 21.765], [-2.186, 3.261, 21.981], [-1.341, 7.645, 21.749]]}, "structure_relaxed_in_r2scan": {"lattice_angstrom": [[3.846, 7.693, 0.0], [-7.693, 3.846, 0.0], [0.826, 4.037, 41.049]], "species": ["H", "H", "H", "H", "H", "H", "H", "H", "Pd", "Pd", "Pd", "Si", "H", "Pd", "H", "Pd", "Pd", "Pd", "Pd", "Pd", "H", "Si", "Si", "Si", "Si", "Pd", "Pd", "Pd", "Pd", "H", "Pd", "Si", "Pd", "Pd", "Pd", "Pd", "Si", "Pd", "Si", "Si", "Si", "Si", "Si", "Si", "Si", "Si", "Si", "Si", "Si", "Si", "Si", "Si", "Si", "Si", "Si", "Si", "Si", "Si", "Si", "Si", "Si", "Si", "Si", "Si", "Si", "Si", "Si", "Si", "Si", "Si", "Si", "Si", "Si", "Si", "Si", "Si", "Si", "Si", "Si", "Si", "Si", "Si", "Si", "Si", "Si", "Si", "Si", "Si", "Si", "Si", "Si", "Si", "Si", "Si", "Si", "Si", "Si", "Si", "Si", "Si", "Si", "Si", "Si", "Si", "Si", "Si", "Si", "Si", "Si", "Si", "Si", "Si", "Si", "Si", "Si", "Si", "Si", "Si", "Pd", "Si", "Si", "Si", "Pd", "Pd", "H", "Pd", "Pd", "Pd", "Si", "Pd", "Pd", "Pd", "Si", "Pd", "Si", "Si", "Si", "Pd", "Pd", "H", "Pd", "Pd", "Pd", "H", "Pd", "H", "Pd", "Pd", "H", "H", "H", "Pd", "H", "H", "H", "H", "H", "H", "H", "H", "H", "Pd", "H", "Pd", "H", "Pd", "H", "Pd", "H", "Pd", "H", "Pd", "H", "Pd", "H", "Pd", "H", "Pd", "H", "Pd", "H", "Pd", "H", "Pd", "H", "Pd", "H", "Pd", "H", "Pd", "H", "Pd", "H", "Pd", "H", "Pd", "H", "Pd", "H", "Pd", "H", "Pd", "H", "Pd", "H", "Pd", "H", "Pd", "H", "Pd", "H", "Pd", "H", "Pd", "H"], "cartesian_positions_angstrom": [[-1.064, 7.483, -18.311], [-0.372, 3.892, -17.25], [-2.999, 9.599, -17.453], [2.21, 6.419, -17.346], [-2.468, 6.392, -17.033], [-1.582, 1.473, -17.37], [-5.128, 7.568, -16.879], [-6.576, 5.037, -16.977], [-5.603, 3.208, -16.659], [0.552, 9.171, -16.852], [0.982, 3.01, -16.403], [-3.324, 3.868, -16.399], [0.007, 6.311, -16.704], [-3.961, 6.149, -16.153], [-1.112, 9.202, -16.235], [3.177, 8.173, -16.098], [-1.283, 5.08, -16.244], [-3.706, 9.058, -15.762], [1.342, 5.908, -15.611], [-1.936, 2.784, -14.779], [-5.017, 9.303, -14.399], [-2.73, 7.25, -14.448], [-2.91, 10.966, -14.591], [1.116, 8.098, -14.685], [0.128, 4.091, -14.429], [-1.149, 9.024, -14.44], [-4.513, 4.108, -14.111], [-7.141, 5.54, -13.8], [-5.158, 7.553, -13.815], [-5.318, 5.71, -13.775], [-0.629, 6.381, -13.591], [-1.785, 4.062, -12.748], [-3.194, 5.961, -12.473], [-2.839, 1.711, -12.481], [2.12, 6.737, -12.889], [-2.707, 10.836, -12.228], [-0.559, 0.849, -11.856], [0.492, 4.018, -11.811], [-4.188, 3.738, -11.656], [-4.688, 7.719, -11.467], [0.086, 7.381, -11.56], [-3.841, 9.64, -10.39], [0.045, 9.496, -10.196], [-3.9, 5.719, -10.185], [-0.008, 2.326, -10.163], [0.054, 5.589, -10.08], [-1.956, 9.554, -8.936], [-1.948, 5.733, -8.839], [-1.912, 2.004, -8.805], [-5.806, 5.775, -8.836], [2.023, 5.849, -8.843], [-1.911, 7.683, -7.5], [-5.79, 3.802, -7.532], [1.963, 7.744, -7.468], [-5.724, 7.73, -7.493], [-1.959, 3.872, -7.412], [0.015, 7.697, -6.134], [-3.893, 3.847, -6.112], [-3.824, 7.689, -6.118], [-7.672, 3.844, -6.114], [0.021, 3.856, -6.128], [0.0, 9.616, -4.76], [-3.846, 5.77, -4.76], [-3.846, 9.616, -4.76], [0.0, 1.923, -4.76], [0.0, 5.77, -4.76], [1.923, 5.77, -3.4], [-1.923, 1.923, -3.4], [-1.923, 5.77, -3.4], [-1.923, 9.616, -3.4], [-5.77, 5.77, -3.4], [1.923, 7.693, -2.04], [-1.923, 3.846, -2.04], [-1.923, 7.693, -2.04], [-5.77, 3.846, -2.04], [-5.77, 7.693, -2.04], [-3.846, 7.693, -0.68], [-7.693, 3.846, -0.68], [0.0, 3.846, -0.68], [0.0, 7.693, -0.68], [-3.846, 3.846, -0.68], [-3.846, 9.616, 0.68], [0.0, 1.923, 0.68], [0.0, 5.77, 0.68], [0.0, 9.616, 0.68], [-3.846, 5.77, 0.68], [-1.923, 5.77, 2.04], [-1.923, 9.616, 2.04], [-5.77, 5.77, 2.04], [1.923, 5.77, 2.04], [-1.923, 1.923, 2.04], [-1.923, 7.693, 3.4], [-5.77, 3.846, 3.4], [-5.77, 7.693, 3.4], [1.923, 7.693, 3.4], [-1.923, 3.846, 3.4], [0.0, 3.846, 4.76], [0.0, 7.693, 4.76], [-3.846, 3.846, 4.76], [-3.846, 7.693, 4.76], [-3.846, 11.539, 4.76], [0.024, 5.765, 6.1], [-0.023, 9.616, 6.142], [-3.844, 5.764, 6.111], [-3.861, 9.618, 6.125], [-0.064, 1.918, 6.115], [-1.886, 5.744, 7.414], [-5.817, 5.728, 7.418], [-1.96, 9.605, 7.494], [-1.965, 1.928, 7.539], [1.926, 5.703, 7.516], [1.76, 3.719, 8.835], [-1.914, 3.915, 8.898], [-5.842, 3.847, 8.819], [-2.03, 7.639, 8.789], [1.785, 7.647, 8.872], [-3.957, 6.922, 10.0], [-3.857, 4.535, 10.073], [-4.84, 9.411, 10.076], [-0.001, 3.717, 10.364], [-0.014, 0.065, 10.244], [-0.223, 7.422, 10.289], [-1.404, 5.548, 11.124], [-5.586, 3.358, 11.346], [2.026, 5.789, 11.692], [0.416, 1.857, 11.832], [-2.681, 8.218, 11.582], [-2.119, 1.083, 10.969], [-0.411, 9.12, 12.019], [-4.411, 6.015, 12.369], [-2.944, 3.489, 12.153], [0.887, 4.668, 12.515], [-4.474, 8.287, 13.179], [-4.262, 10.649, 12.588], [-2.347, 5.441, 13.432], [-0.898, 3.019, 13.415], [-6.052, 4.336, 13.524], [-0.673, 7.056, 13.427], [-1.722, 9.63, 14.018], [2.305, 7.244, 13.892], [-6.374, 6.533, 14.542], [-3.41, 7.055, 14.987], [-3.934, 4.274, 14.818], [-0.318, 8.461, 14.523], [2.136, 5.752, 14.878], [0.342, 5.818, 14.278], [-2.564, 1.3, 13.809], [-0.869, 4.715, 15.127], [-1.546, 1.433, 15.275], [-2.575, 8.507, 14.984], [1.87, 4.188, 15.747], [-6.624, 3.88, 15.755], [-1.732, 10.162, 15.76], [-2.242, 1.164, 15.602], [0.422, 1.727, 15.898], [-2.303, 3.807, 15.786], [-2.59, 7.291, 16.554], [-4.452, 5.685, 15.779], [-4.474, 10.609, 15.945], [-0.006, 5.45, 16.602], [-0.189, 7.683, 16.765], [-2.374, 3.661, 17.518], [-1.763, 8.02, 18.245], [0.121, 1.847, 17.675], [1.293, 6.682, 17.987], [-4.746, 5.406, 17.482], [-3.286, 9.536, 17.467], [0.84, 8.507, 17.838], [-2.923, 5.361, 17.955], [3.054, 6.766, 17.664], [-0.142, 3.606, 18.028], [-1.614, 10.108, 17.836], [-5.282, 7.159, 18.1], [-1.165, 6.465, 17.417], [-3.685, 2.401, 17.422], [1.254, 4.499, 17.346], [-1.621, 1.944, 17.482], [-3.527, 7.869, 17.945], [-6.033, 4.191, 17.996], [-1.255, 0.982, 20.031], [-0.536, 5.442, 20.058], [-6.018, 4.419, 19.878], [2.466, 5.103, 20.474], [-3.562, 2.805, 20.039], [-3.583, 7.207, 19.9], [1.085, 6.208, 19.718], [-2.224, 3.796, 19.377], [-3.566, 9.669, 20.215], [0.291, 1.85, 19.569], [-1.216, 8.046, 19.941], [-4.267, 4.589, 20.289], [-0.458, 3.657, 19.818], [0.869, 8.001, 20.185], [-5.385, 7.239, 20.003], [3.039, 7.027, 19.52], [-2.848, 5.604, 19.769], [-1.517, 9.88, 19.694], [3.801, 7.752, 22.482], [-0.876, 3.658, 21.61], [-1.445, 10.233, 22.287], [-5.563, 7.101, 21.735], [0.725, 8.01, 22.07], [-2.853, 5.885, 22.312], [2.289, 5.243, 22.373], [-1.404, 0.919, 21.852], [-2.829, 7.711, 22.289], [-6.134, 4.338, 21.683], [-0.815, 5.554, 21.894], [-3.567, 2.047, 21.701], [0.512, 2.897, 22.572], [0.91, 6.19, 21.932], [-4.604, 5.393, 22.137], [-3.207, 9.548, 21.973], [-2.378, 3.071, 22.717], [-1.095, 7.424, 21.712]]}}, {"contact_face": "(111)", "contact_strains_percent": [4.3, -2.6], "area_angstrom2": 88.8, "formula": "H59Pd73Si99", "electron_barrier_eV": 0.64, "hole_barrier_eV": 0.48, "interface_energy_J_per_m2": -0.89, "rough_electron_barriers_at_the_semiconductors_upper_and_lower_faces_from_the_field_in_its_middle_eV": [0.75, 0.52], "depth_of_the_deepest_atom_whose_bonding_differs_from_the_bulks_angstrom": 5.4, "k_mesh": [4, 4, 1], "largest_force_eV_per_angstrom": 0.037, "relaxation_settled": true, "thickest_mixed_layer_angstrom": 3.6, "contact_atoms": 132, "contact_atoms_over_3.6_angstrom_from_the_semiconductors": 66, "structure_from_the_learned_potential": {"lattice_angstrom": [[3.846, 7.693, 0.0], [-7.693, 7.693, 0.0], [0.266, -5.884, 36.112]], "species": ["Pd", "Pd", "Pd", "Pd", "Pd", "Pd", "Pd", "Pd", "Pd", "Pd", "Pd", "H", "H", "H", "Pd", "H", "H", "H", "H", "H", "H", "H", "H", "Si", "H", "Si", "Pd", "Pd", "Pd", "Pd", "Pd", "Pd", "Pd", "Pd", "Pd", "Si", "Si", "Si", "Si", "Si", "Pd", "Si", "Si", "Pd", "Pd", "Pd", "Si", "Si", "Si", "Si", "Si", "Si", "Si", "Si", "Si", "Si", "Si", "Si", "Si", "Si", "Si", "Si", "Si", "Si", "Si", "Si", "Si", "Si", "Si", "Si", "Si", "Si", "Si", "Si", "Si", "Si", "Si", "Si", "Si", "Si", "Si", "Si", "Si", "Si", "Si", "Si", "Si", "Si", "Si", "Si", "Si", "Si", "Si", "Si", "Si", "Si", "Si", "Si", "Si", "Si", "Si", "Si", "Si", "Si", "Si", "Si", "Si", "Si", "Si", "Si", "Si", "Si", "Si", "Si", "Si", "Si", "Si", "Si", "Si", "Si", "Si", "Si", "Si", "Si", "Si", "Si", "Si", "Si", "Si", "Pd", "Pd", "Pd", "Si", "Si", "Si", "Pd", "H", "Pd", "Pd", "Pd", "Pd", "H", "Pd", "Si", "Pd", "Pd", "Pd", "Si", "Si", "Si", "H", "H", "H", "H", "H", "H", "H", "H", "H", "Pd", "Pd", "Pd", "Pd", "Pd", "Pd", "Pd", "Pd", "Pd", "Pd", "Pd", "Pd", "H", "H", "H", "H", "H", "H", "H", "H", "H", "H", "H", "H", "Pd", "Pd", "Pd", "Pd", "Pd", "Pd", "Pd", "Pd", "Pd", "Pd", "Pd", "Pd", "H", "H", "H", "H", "H", "H", "H", "H", "H", "H", "H", "H", "Pd", "Pd", "Pd", "Pd", "Pd", "Pd", "Pd", "Pd", "Pd", "Pd", "Pd", "Pd", "H", "H", "H", "H", "H", "H", "H", "H", "H", "H", "H", "H"], "cartesian_positions_angstrom": [[0.212, 6.333, -13.677], [-2.68, 6.639, -13.499], [0.46, 1.473, -13.349], [-3.19, 11.826, -13.323], [3.04, 6.589, -13.462], [-1.507, 9.258, -13.601], [-4.419, 9.314, -13.542], [-1.146, 3.765, -13.002], [-0.082, 11.768, -13.198], [1.344, 8.974, -13.407], [-5.494, 6.673, -13.259], [-4.877, 12.56, -13.304], [-7.007, 7.479, -12.936], [-2.457, 5.066, -12.606], [1.659, 3.992, -12.222], [-3.011, 8.335, -13.0], [0.334, 4.601, -13.388], [-1.63, 10.925, -12.868], [-1.81, 2.336, -12.066], [-2.399, 13.083, -12.463], [-4.837, 6.985, -11.704], [0.604, 1.205, -11.649], [3.117, 6.579, -11.696], [-0.391, 7.962, -12.02], [-3.931, 4.013, -11.435], [-4.098, 10.492, -11.457], [-1.292, 5.927, -11.205], [1.459, 6.837, -11.071], [-1.813, 11.162, -10.916], [-5.439, 8.578, -10.919], [-2.591, 8.45, -11.051], [0.644, 9.728, -10.78], [-0.107, 2.478, -10.496], [-4.029, 5.751, -10.633], [-4.031, 12.825, -10.546], [0.406, 4.751, -10.258], [-6.135, 9.621, -8.856], [-2.098, 5.783, -8.978], [-1.782, 1.98, -8.865], [-1.446, 9.47, -9.135], [-3.761, 10.385, -9.041], [2.039, 5.774, -8.848], [-5.936, 5.826, -9.163], [0.016, 11.34, -8.664], [-7.736, 7.58, -9.332], [-3.952, 7.616, -8.653], [-1.76, 7.701, -7.599], [-1.774, 3.93, -7.458], [1.904, 7.734, -7.508], [2.015, 3.857, -7.515], [-5.986, 7.709, -7.47], [-2.087, 11.685, -7.638], [3.748, 7.68, -6.05], [0.108, 3.859, -6.106], [0.022, 7.681, -6.111], [0.017, 11.54, -6.167], [-3.825, 7.71, -6.179], [-3.827, 11.522, -6.102], [0.0, 1.923, -4.76], [0.0, 5.77, -4.76], [0.0, 9.616, -4.76], [-3.846, 5.77, -4.76], [-3.846, 9.616, -4.76], [-3.846, 13.462, -4.76], [-1.923, 13.462, -3.4], [-5.77, 9.616, -3.4], [1.923, 5.77, -3.4], [1.923, 9.616, -3.4], [-1.923, 5.77, -3.4], [-1.923, 9.616, -3.4], [-5.77, 7.693, -2.04], [-5.77, 11.539, -2.04], [1.923, 7.693, -2.04], [-1.923, 3.846, -2.04], [-1.923, 7.693, -2.04], [-1.923, 11.539, -2.04], [0.0, 11.539, -0.68], [-3.846, 7.693, -0.68], [-3.846, 11.539, -0.68], [3.846, 7.693, -0.68], [0.0, 3.846, -0.68], [0.0, 7.693, -0.68], [-3.846, 5.77, 0.68], [-3.846, 9.616, 0.68], [-3.846, 13.462, 0.68], [0.0, 1.923, 0.68], [0.0, 5.77, 0.68], [0.0, 9.616, 0.68], [1.923, 9.616, 2.04], [-1.923, 5.77, 2.04], [-1.923, 9.616, 2.04], [-1.923, 13.462, 2.04], [-5.77, 9.616, 2.04], [1.923, 5.77, 2.04], [-1.923, 3.846, 3.4], [-1.923, 7.693, 3.4], [-1.923, 11.539, 3.4], [-5.77, 7.693, 3.4], [-5.77, 11.539, 3.4], [1.923, 7.693, 3.4], [3.846, 7.693, 4.76], [0.0, 3.846, 4.76], [0.0, 7.693, 4.76], [0.0, 11.539, 4.76], [-3.846, 7.693, 4.76], [-3.846, 11.539, 4.76], [0.002, 1.919, 6.139], [-0.021, 5.781, 6.114], [-0.024, 9.615, 6.167], [-3.825, 5.776, 6.11], [-3.835, 9.597, 6.159], [-3.858, 13.462, 6.069], [-1.942, 13.453, 7.388], [1.929, 5.75, 7.419], [-1.922, 2.001, 7.514], [-5.77, 9.526, 7.513], [-1.924, 5.859, 7.515], [-1.936, 9.546, 7.597], [1.924, 7.674, 8.764], [-1.956, 11.591, 8.799], [1.903, 3.821, 8.783], [-5.719, 7.558, 8.884], [-1.888, 3.974, 8.883], [-2.013, 7.654, 9.118], [-3.892, 4.271, 10.101], [-3.879, 15.232, 10.128], [-3.94, 11.309, 10.181], [0.131, 7.689, 10.245], [0.066, 3.996, 10.231], [-4.043, 6.973, 10.458], [-2.579, 13.2, 10.855], [2.079, 5.782, 10.929], [-3.324, 9.161, 11.015], [0.058, 1.928, 11.356], [0.219, 9.857, 11.331], [-5.347, 8.958, 12.314], [-2.149, 11.297, 12.45], [-4.276, 4.493, 12.479], [-0.003, 4.874, 12.5], [0.529, 7.686, 12.625], [-4.135, 11.488, 12.64], [-1.278, 7.835, 12.66], [-3.944, 15.181, 12.616], [-5.44, 6.642, 12.691], [-1.74, 9.625, 12.711], [-1.787, 2.627, 12.755], [-2.984, 7.118, 13.006], [2.216, 5.722, 13.348], [-2.189, 4.947, 13.528], [1.172, 2.982, 13.448], [-0.634, 5.581, 14.9], [-3.853, 10.622, 14.476], [-0.271, 0.322, 14.435], [0.607, 7.984, 14.505], [-0.804, 10.36, 14.477], [-2.353, 7.857, 14.638], [-5.11, 7.932, 14.924], [-2.58, 12.985, 14.628], [-1.938, 2.686, 14.749], [-4.904, 6.18, 14.926], [0.903, 6.263, 15.241], [-3.357, 3.702, 15.195], [-5.251, 11.502, 15.277], [-6.557, 8.946, 15.115], [-0.433, 3.738, 15.09], [-3.95, 13.983, 15.159], [-2.32, 11.336, 15.181], [-3.69, 8.897, 15.292], [2.125, 8.756, 15.283], [-0.805, 8.804, 15.355], [-2.096, 6.265, 15.547], [-6.704, 6.969, 16.922], [-1.097, 12.095, 16.669], [0.369, 9.502, 17.001], [2.009, 7.064, 16.838], [-4.165, 12.153, 16.993], [-2.209, 9.671, 16.177], [-0.967, 6.987, 17.1], [1.103, 4.257, 16.602], [-5.403, 9.578, 16.882], [-3.722, 6.977, 17.025], [-2.207, 4.495, 17.024], [-0.647, 1.833, 16.791], [2.146, 5.353, 17.772], [-4.017, 10.468, 17.862], [-2.361, 7.9, 17.906], [-0.754, 5.3, 17.855], [0.836, 2.781, 17.64], [-5.232, 7.889, 17.628], [-3.708, 5.316, 17.684], [-2.028, 2.768, 17.652], [3.456, 7.906, 17.644], [-2.645, 12.978, 17.564], [-1.071, 10.442, 17.705], [0.57, 7.841, 17.79], [-4.633, 13.57, 19.388], [-2.511, 11.332, 18.53], [-1.404, 8.604, 19.379], [0.684, 6.152, 18.667], [-5.408, 10.88, 19.069], [-3.816, 8.782, 18.607], [-2.611, 6.028, 19.395], [-0.608, 3.607, 18.596], [-6.912, 8.559, 18.946], [-5.423, 5.947, 19.163], [-3.915, 3.314, 19.182], [1.53, 8.49, 19.348], [0.386, 4.238, 20.283], [-5.718, 9.392, 20.154], [-4.093, 6.828, 20.184], [-2.547, 4.318, 20.152], [-0.882, 1.663, 20.107], [-6.944, 6.751, 20.008], [-1.564, 11.957, 20.135], [0.083, 9.408, 20.21], [1.696, 6.766, 20.338], [-4.465, 11.941, 20.421], [-2.784, 9.383, 20.343], [-1.201, 6.844, 20.43], [1.748, 5.079, 21.252], [-4.417, 10.391, 21.491], [-2.736, 7.706, 21.088], [-1.025, 5.107, 20.913], [0.618, 2.58, 21.088], [-5.551, 7.697, 20.94], [-3.906, 4.814, 21.35], [-2.23, 2.616, 20.801], [3.152, 7.737, 21.055], [-2.94, 12.797, 20.88], [-1.521, 10.379, 21.226], [0.241, 7.57, 21.409]]}, "structure_relaxed_in_r2scan": {"lattice_angstrom": [[3.846, 7.693, 0.0], [-7.693, 7.693, 0.0], [-1.455, -6.875, 36.235]], "species": ["Pd", "Pd", "Pd", "Pd", "Pd", "Pd", "Pd", "Pd", "Pd", "Pd", "Pd", "H", "H", "H", "Pd", "H", "H", "H", "H", "H", "H", "H", "H", "Si", "H", "Si", "Pd", "Pd", "Pd", "Pd", "Pd", "Pd", "Pd", "Pd", "Pd", "Si", "Si", "Si", "Si", "Si", "Pd", "Si", "Si", "Pd", "Pd", "Pd", "Si", "Si", "Si", "Si", "Si", "Si", "Si", "Si", "Si", "Si", "Si", "Si", "Si", "Si", "Si", "Si", "Si", "Si", "Si", "Si", "Si", "Si", "Si", "Si", "Si", "Si", "Si", "Si", "Si", "Si", "Si", "Si", "Si", "Si", "Si", "Si", "Si", "Si", "Si", "Si", "Si", "Si", "Si", "Si", "Si", "Si", "Si", "Si", "Si", "Si", "Si", "Si", "Si", "Si", "Si", "Si", "Si", "Si", "Si", "Si", "Si", "Si", "Si", "Si", "Si", "Si", "Si", "Si", "Si", "Si", "Si", "Si", "Si", "Si", "Si", "Si", "Si", "Si", "Si", "Si", "Si", "Si", "Si", "Pd", "Pd", "Pd", "Si", "Si", "Si", "Pd", "H", "Pd", "Pd", "Pd", "Pd", "H", "Pd", "Si", "Pd", "Pd", "Pd", "Si", "Si", "Si", "H", "H", "H", "H", "H", "H", "H", "H", "H", "Pd", "Pd", "Pd", "Pd", "Pd", "Pd", "Pd", "Pd", "Pd", "Pd", "Pd", "Pd", "H", "H", "H", "H", "H", "H", "H", "H", "H", "H", "H", "H", "Pd", "Pd", "Pd", "Pd", "Pd", "Pd", "Pd", "Pd", "Pd", "Pd", "Pd", "Pd", "H", "H", "H", "H", "H", "H", "H", "H", "H", "H", "H", "H", "Pd", "Pd", "Pd", "Pd", "Pd", "Pd", "Pd", "Pd", "Pd", "Pd", "Pd", "Pd", "H", "H", "H", "H", "H", "H", "H", "H", "H", "H", "H", "H"], "cartesian_positions_angstrom": [[0.441, 6.213, -13.62], [-2.456, 6.754, -13.459], [0.554, 1.538, -13.381], [-3.261, 11.764, -13.362], [3.2, 6.614, -13.378], [-1.432, 9.457, -13.457], [-4.352, 9.178, -13.484], [-1.092, 3.745, -13.207], [-0.01, 11.887, -13.224], [1.421, 8.923, -13.183], [-5.327, 6.616, -13.278], [-4.901, 12.57, -13.364], [-6.75, 7.605, -13.341], [-2.318, 5.092, -12.83], [1.735, 3.912, -12.228], [-2.842, 8.418, -13.984], [0.468, 4.402, -13.438], [-1.586, 11.216, -12.894], [-1.812, 2.445, -12.022], [-2.923, 13.414, -12.908], [-5.005, 6.968, -11.622], [0.631, 1.215, -11.715], [3.15, 6.624, -11.638], [-0.464, 7.783, -12.15], [-3.989, 4.217, -11.492], [-3.943, 10.402, -11.484], [-1.286, 5.749, -11.174], [1.459, 6.745, -11.024], [-1.724, 11.145, -10.904], [-5.42, 8.639, -10.914], [-2.526, 8.4, -10.978], [0.432, 9.401, -10.589], [-0.288, 2.437, -10.622], [-4.059, 5.8, -10.63], [-3.958, 12.796, -10.597], [0.489, 4.645, -10.247], [-6.24, 9.678, -8.919], [-2.136, 5.767, -8.966], [-1.831, 1.989, -8.83], [-1.478, 9.458, -9.035], [-3.788, 10.334, -9.064], [2.146, 5.785, -8.85], [-5.953, 5.819, -9.122], [0.007, 11.33, -8.629], [-7.699, 7.568, -9.397], [-3.983, 7.552, -8.6], [-1.802, 7.679, -7.523], [-1.786, 3.934, -7.444], [1.924, 7.734, -7.493], [1.971, 3.859, -7.543], [-6.028, 7.797, -7.487], [-2.135, 11.679, -7.658], [3.746, 7.682, -6.033], [0.092, 3.858, -6.099], [0.026, 7.679, -6.098], [0.007, 11.536, -6.152], [-3.842, 7.709, -6.158], [-3.856, 11.525, -6.102], [0.0, 1.923, -4.76], [0.0, 5.77, -4.76], [0.0, 9.616, -4.76], [-3.846, 5.77, -4.76], [-3.846, 9.616, -4.76], [-3.846, 13.462, -4.76], [-1.923, 13.462, -3.4], [-5.77, 9.616, -3.4], [1.923, 5.77, -3.4], [1.923, 9.616, -3.4], [-1.923, 5.77, -3.4], [-1.923, 9.616, -3.4], [-5.77, 7.693, -2.04], [-5.77, 11.539, -2.04], [1.923, 7.693, -2.04], [-1.923, 3.846, -2.04], [-1.923, 7.693, -2.04], [-1.923, 11.539, -2.04], [0.0, 11.539, -0.68], [-3.846, 7.693, -0.68], [-3.846, 11.539, -0.68], [3.846, 7.693, -0.68], [0.0, 3.846, -0.68], [0.0, 7.693, -0.68], [-3.846, 5.77, 0.68], [-3.846, 9.616, 0.68], [-3.846, 13.462, 0.68], [0.0, 1.923, 0.68], [0.0, 5.77, 0.68], [0.0, 9.616, 0.68], [1.923, 9.616, 2.04], [-1.923, 5.77, 2.04], [-1.923, 9.616, 2.04], [-1.923, 13.462, 2.04], [-5.77, 9.616, 2.04], [1.923, 5.77, 2.04], [-1.923, 3.846, 3.4], [-1.923, 7.693, 3.4], [-1.923, 11.539, 3.4], [-5.77, 7.693, 3.4], [-5.77, 11.539, 3.4], [1.923, 7.693, 3.4], [3.846, 7.693, 4.76], [0.0, 3.846, 4.76], [0.0, 7.693, 4.76], [0.0, 11.539, 4.76], [-3.846, 7.693, 4.76], [-3.846, 11.539, 4.76], [0.034, 1.914, 6.123], [-0.008, 5.785, 6.111], [0.019, 9.618, 6.155], [-3.838, 5.779, 6.125], [-3.797, 9.603, 6.147], [-3.822, 13.468, 6.066], [-1.937, 13.468, 7.447], [1.964, 5.754, 7.393], [-1.865, 1.995, 7.5], [-5.734, 9.539, 7.486], [-1.917, 5.87, 7.502], [-1.883, 9.575, 7.568], [1.975, 7.673, 8.747], [-1.928, 11.574, 8.838], [1.987, 3.828, 8.748], [-5.691, 7.624, 8.902], [-1.814, 3.969, 8.846], [-1.93, 7.695, 9.089], [-3.812, 4.304, 10.042], [-3.824, 15.282, 10.167], [-3.903, 11.2, 10.206], [0.187, 7.719, 10.228], [0.154, 4.078, 10.162], [-4.045, 6.852, 10.462], [-2.701, 13.16, 11.105], [2.014, 5.984, 10.913], [-3.105, 9.032, 10.873], [-0.087, 2.057, 11.323], [0.322, 9.88, 11.276], [-5.377, 9.039, 11.774], [-2.072, 11.672, 12.198], [-4.11, 4.638, 12.42], [0.105, 4.829, 12.499], [0.509, 7.77, 12.668], [-4.311, 11.47, 12.643], [-1.27, 8.142, 12.68], [-3.873, 15.315, 12.644], [-5.319, 6.823, 12.641], [-1.664, 9.888, 12.608], [-1.829, 2.705, 12.808], [-2.919, 7.358, 12.995], [2.279, 5.8, 13.315], [-2.032, 5.134, 13.533], [1.247, 2.824, 13.434], [-0.584, 5.355, 16.03], [-3.75, 10.776, 14.432], [-0.215, 0.356, 14.521], [0.651, 8.0, 14.549], [-0.795, 10.606, 14.419], [-2.356, 8.009, 14.652], [-4.977, 8.095, 14.863], [-2.52, 13.138, 14.609], [-1.901, 2.732, 14.767], [-4.836, 6.334, 14.882], [0.893, 6.281, 15.129], [-3.271, 3.852, 15.167], [-5.203, 11.486, 15.288], [-6.513, 8.953, 15.184], [-0.383, 3.769, 15.066], [-3.951, 14.013, 15.15], [-2.253, 11.487, 15.17], [-3.604, 9.026, 15.391], [2.164, 8.798, 15.361], [-0.743, 8.969, 15.22], [-1.942, 6.416, 15.471], [-6.532, 7.193, 16.986], [-0.679, 12.482, 16.213], [0.565, 9.605, 16.976], [2.231, 7.231, 16.841], [-3.989, 12.325, 16.899], [-2.068, 9.814, 16.149], [-0.902, 7.108, 17.281], [1.329, 4.309, 16.612], [-5.15, 9.853, 16.902], [-3.607, 7.199, 17.158], [-2.199, 4.448, 17.383], [-0.635, 1.834, 16.796], [2.306, 5.498, 17.636], [-3.797, 10.706, 17.814], [-2.196, 8.134, 17.824], [-0.646, 5.394, 17.842], [1.058, 2.898, 17.707], [-5.067, 8.094, 17.78], [-3.56, 5.487, 17.639], [-1.819, 2.804, 17.812], [3.603, 8.044, 17.754], [-2.471, 13.213, 17.527], [-0.815, 10.546, 17.631], [0.695, 7.952, 17.698], [-4.958, 13.305, 19.447], [-2.249, 11.491, 18.232], [-1.809, 8.207, 19.584], [0.82, 6.249, 18.47], [-6.349, 10.804, 19.634], [-3.688, 9.045, 18.523], [-3.113, 5.749, 19.43], [-0.456, 3.68, 18.572], [-6.555, 8.854, 18.59], [-5.857, 5.8, 19.269], [-4.244, 3.111, 19.339], [1.126, 8.352, 19.468], [-0.107, 3.922, 20.424], [-6.232, 9.133, 20.388], [-4.533, 6.546, 20.28], [-2.955, 4.042, 20.226], [-1.362, 1.365, 20.346], [-7.373, 6.494, 20.104], [-1.995, 11.692, 20.097], [-0.379, 9.138, 20.259], [1.217, 6.455, 20.253], [-4.91, 11.693, 20.339], [-3.316, 9.083, 20.33], [-1.67, 6.538, 20.351], [1.267, 4.825, 21.206], [-4.677, 10.046, 21.031], [-3.135, 7.379, 21.135], [-1.491, 4.862, 21.125], [-0.005, 2.213, 21.269], [-6.0, 7.442, 20.955], [-4.461, 4.848, 21.03], [-2.605, 2.47, 20.957], [2.801, 7.385, 20.85], [-3.401, 12.462, 20.809], [-2.009, 10.141, 20.941], [-0.202, 7.327, 20.982]]}}, {"contact_face": "(110)", "contact_strains_percent": [4.9, -1.1], "area_angstrom2": 74.0, "formula": "H47Pd56Si85", "electron_barrier_eV": 0.6, "hole_barrier_eV": 0.52, "interface_energy_J_per_m2": -0.64, "rough_electron_barriers_at_the_semiconductors_upper_and_lower_faces_from_the_field_in_its_middle_eV": [0.55, 0.65], "depth_of_the_deepest_atom_whose_bonding_differs_from_the_bulks_angstrom": 4.0, "k_mesh": [4, 4, 1], "largest_force_eV_per_angstrom": 0.091, "relaxation_settled": true, "thickest_mixed_layer_angstrom": 3.3, "contact_atoms": 103, "contact_atoms_over_3.6_angstrom_from_the_semiconductors": 44, "structure_from_the_learned_potential": {"lattice_angstrom": [[3.846, 7.693, 0.0], [-7.693, 3.846, 0.0], [0.746, 1.41, 35.764]], "species": ["H", "H", "H", "H", "H", "Pd", "H", "Pd", "H", "H", "Pd", "Pd", "Pd", "H", "Pd", "H", "H", "Pd", "H", "Pd", "Pd", "Pd", "Si", "Si", "Pd", "Si", "Pd", "Si", "Pd", "H", "Pd", "Si", "Pd", "Pd", "Pd", "Pd", "Pd", "Si", "Si", "Si", "H", "Si", "Si", "Si", "Si", "Si", "Si", "Si", "Si", "Si", "Si", "Si", "Si", "Si", "Si", "Si", "Si", "Si", "Si", "Si", "Si", "Si", "Si", "Si", "Si", "Si", "Si", "Si", "Si", "Si", "Si", "Si", "Si", "Si", "Si", "Si", "Si", "Si", "Si", "Si", "Si", "Si", "Si", "Si", "Si", "Si", "Si", "Si", "Si", "Si", "Si", "Si", "Si", "Si", "Si", "Si", "Si", "Si", "Si", "Si", "Si", "Si", "Si", "Si", "Si", "Si", "Si", "Si", "Si", "Si", "Si", "Si", "Si", "Pd", "Pd", "Pd", "Pd", "Si", "Si", "Si", "Pd", "Si", "Pd", "Pd", "Pd", "Pd", "Pd", "Si", "Pd", "H", "Pd", "H", "Pd", "Pd", "H", "H", "H", "H", "H", "H", "H", "Pd", "Pd", "Pd", "Pd", "Pd", "H", "H", "H", "H", "H", "H", "Pd", "H", "Pd", "H", "Pd", "H", "Pd", "H", "Pd", "H", "Pd", "H", "Pd", "H", "Pd", "H", "Pd", "H", "Pd", "H", "Pd", "H", "Pd", "H", "Pd", "H", "Pd", "H", "Pd", "H", "Pd", "H", "Pd", "H", "Pd", "H"], "cartesian_positions_angstrom": [[-3.951, 3.43, -16.047], [-6.629, 4.255, -15.694], [-1.222, 2.352, -15.936], [0.4, 5.638, -15.814], [-4.829, 8.734, -15.835], [-3.352, 5.221, -15.612], [0.623, 9.065, -15.725], [-3.978, 10.402, -15.457], [-1.24, 7.322, -15.34], [-3.751, 6.944, -15.413], [-0.568, 3.898, -15.266], [-1.148, 9.107, -15.235], [-5.52, 6.995, -14.943], [-2.88, 9.15, -14.736], [-1.86, 1.251, -14.518], [-2.278, 4.002, -14.911], [-4.729, 5.455, -14.38], [1.248, 5.755, -14.141], [-4.463, 2.619, -14.003], [-5.719, 3.97, -13.977], [-1.407, 6.723, -13.614], [-2.813, 3.598, -13.223], [3.424, 7.531, -13.282], [0.662, 7.747, -12.986], [-3.57, 8.971, -12.932], [-0.619, 4.463, -12.947], [0.375, 2.202, -12.79], [-5.655, 7.869, -12.66], [-4.184, 6.039, -12.574], [-2.142, 7.922, -12.509], [-0.898, 9.38, -12.295], [-4.432, 3.949, -11.486], [-2.007, 1.566, -11.46], [2.073, 6.383, -11.476], [-6.814, 3.535, -11.259], [-1.906, 5.462, -11.135], [0.526, 4.156, -10.831], [0.138, 1.792, -10.312], [-3.886, 6.622, -10.24], [-3.76, 9.042, -10.242], [-3.992, 3.908, -10.052], [-0.074, 8.812, -10.08], [-0.025, 6.45, -9.977], [-1.88, 1.849, -8.932], [-1.926, 9.592, -8.853], [-5.705, 5.892, -8.886], [1.99, 5.751, -8.878], [-2.019, 5.834, -8.767], [-5.724, 3.887, -7.558], [-1.961, 3.809, -7.559], [1.992, 7.679, -7.498], [1.866, 3.878, -7.446], [-1.945, 7.729, -7.396], [0.04, 7.69, -6.123], [-3.844, 3.837, -6.139], [-3.887, 7.699, -6.089], [-7.631, 3.851, -6.139], [-0.061, 3.849, -6.13], [0.0, 9.616, -4.76], [-3.846, 5.77, -4.76], [-3.846, 9.616, -4.76], [0.0, 1.923, -4.76], [0.0, 5.77, -4.76], [1.923, 5.77, -3.4], [-1.923, 1.923, -3.4], [-1.923, 5.77, -3.4], [-1.923, 9.616, -3.4], [-5.77, 5.77, -3.4], [1.923, 7.693, -2.04], [-1.923, 3.846, -2.04], [-1.923, 7.693, -2.04], [-5.77, 3.846, -2.04], [-5.77, 7.693, -2.04], [-3.846, 7.693, -0.68], [-7.693, 3.846, -0.68], [0.0, 3.846, -0.68], [0.0, 7.693, -0.68], [-3.846, 3.846, -0.68], [-3.846, 9.616, 0.68], [0.0, 1.923, 0.68], [0.0, 5.77, 0.68], [0.0, 9.616, 0.68], [-3.846, 5.77, 0.68], [-1.923, 5.77, 2.04], [-1.923, 9.616, 2.04], [-5.77, 5.77, 2.04], [1.923, 5.77, 2.04], [-1.923, 1.923, 2.04], [-1.923, 7.693, 3.4], [-5.77, 3.846, 3.4], [-5.77, 7.693, 3.4], [1.923, 7.693, 3.4], [-1.923, 3.846, 3.4], [0.0, 3.846, 4.76], [0.0, 7.693, 4.76], [-3.846, 3.846, 4.76], [-3.846, 7.693, 4.76], [-3.846, 11.539, 4.76], [-0.088, 5.779, 6.129], [0.007, 9.616, 6.112], [-3.831, 5.776, 6.147], [-3.823, 9.61, 6.124], [0.034, 1.923, 6.103], [-1.891, 1.903, 7.429], [1.872, 5.787, 7.36], [-5.748, 5.744, 7.51], [-1.962, 5.78, 7.641], [-1.881, 9.666, 7.531], [1.733, 3.921, 8.744], [-2.051, 3.704, 8.917], [2.033, 7.656, 8.739], [-1.882, 7.856, 9.033], [-5.89, 3.882, 8.964], [-3.992, 6.689, 9.391], [-3.964, 2.629, 9.837], [-3.94, 11.158, 10.3], [1.351, 5.795, 10.409], [-3.891, 8.79, 10.582], [-0.069, 3.782, 10.265], [0.723, 8.102, 10.738], [-1.592, 5.677, 10.347], [-3.947, 4.745, 10.907], [-1.527, 2.1, 11.364], [-6.328, 5.781, 11.013], [-5.564, 3.342, 12.034], [-1.524, 8.264, 11.443], [-3.943, 6.899, 12.154], [3.806, 8.348, 12.533], [-4.242, 9.791, 12.769], [-5.872, 6.933, 12.35], [-2.722, 4.227, 12.9], [-1.13, 9.504, 12.758], [0.229, 4.062, 12.649], [0.774, 6.971, 12.916], [-5.198, 3.782, 13.723], [-1.025, 7.207, 12.857], [1.509, 5.207, 13.397], [-2.516, 2.376, 12.929], [-3.264, 5.831, 13.476], [-3.829, 8.073, 13.455], [-1.1, 5.112, 13.36], [-1.602, 1.442, 14.157], [-1.83, 6.528, 14.283], [-6.726, 4.012, 14.591], [-4.294, 2.362, 14.368], [-5.301, 7.838, 14.474], [-3.735, 9.999, 14.676], [-0.799, 2.972, 14.744], [-5.865, 6.006, 14.799], [1.248, 7.396, 14.652], [-1.331, 8.392, 14.849], [-3.426, 4.088, 14.769], [0.477, 2.652, 15.929], [-5.458, 3.698, 16.272], [2.527, 6.559, 15.763], [-3.545, 7.285, 16.143], [-2.052, 3.858, 15.808], [-0.314, 0.822, 16.092], [0.018, 7.772, 15.927], [1.161, 4.3, 15.728], [-4.504, 5.269, 15.795], [-3.105, 1.876, 16.005], [-2.743, 8.94, 15.843], [-0.876, 6.136, 15.954], [-1.699, 1.378, 17.35], [-4.114, 9.458, 16.949], [0.22, 5.214, 17.267], [-5.768, 6.17, 17.656], [-4.322, 2.615, 17.323], [1.265, 6.838, 17.12], [-2.322, 6.454, 17.258], [-0.725, 3.51, 17.179], [-6.852, 3.986, 17.407], [-1.374, 8.731, 17.795], [-4.838, 7.79, 17.463], [-3.134, 4.787, 16.955], [-0.219, 7.842, 18.937], [1.603, 4.697, 18.589], [-2.044, 3.921, 18.762], [-0.302, 1.045, 18.607], [-2.662, 9.305, 18.937], [-0.916, 6.146, 18.375], [-4.651, 5.182, 18.798], [-3.116, 1.626, 18.337], [2.315, 6.485, 18.73], [-3.683, 6.841, 18.58], [0.626, 2.76, 18.864], [-5.584, 3.307, 18.526]]}, "structure_relaxed_in_r2scan": {"lattice_angstrom": [[3.846, 7.693, 0.0], [-7.693, 3.846, 0.0], [0.666, 1.452, 35.756]], "species": ["H", "H", "H", "H", "H", "Pd", "H", "Pd", "H", "H", "Pd", "Pd", "Pd", "H", "Pd", "H", "H", "Pd", "H", "Pd", "Pd", "Pd", "Si", "Si", "Pd", "Si", "Pd", "Si", "Pd", "H", "Pd", "Si", "Pd", "Pd", "Pd", "Pd", "Pd", "Si", "Si", "Si", "H", "Si", "Si", "Si", "Si", "Si", "Si", "Si", "Si", "Si", "Si", "Si", "Si", "Si", "Si", "Si", "Si", "Si", "Si", "Si", "Si", "Si", "Si", "Si", "Si", "Si", "Si", "Si", "Si", "Si", "Si", "Si", "Si", "Si", "Si", "Si", "Si", "Si", "Si", "Si", "Si", "Si", "Si", "Si", "Si", "Si", "Si", "Si", "Si", "Si", "Si", "Si", "Si", "Si", "Si", "Si", "Si", "Si", "Si", "Si", "Si", "Si", "Si", "Si", "Si", "Si", "Si", "Si", "Si", "Si", "Si", "Si", "Si", "Pd", "Pd", "Pd", "Pd", "Si", "Si", "Si", "Pd", "Si", "Pd", "Pd", "Pd", "Pd", "Pd", "Si", "Pd", "H", "Pd", "H", "Pd", "Pd", "H", "H", "H", "H", "H", "H", "H", "Pd", "Pd", "Pd", "Pd", "Pd", "H", "H", "H", "H", "H", "H", "Pd", "H", "Pd", "H", "Pd", "H", "Pd", "H", "Pd", "H", "Pd", "H", "Pd", "H", "Pd", "H", "Pd", "H", "Pd", "H", "Pd", "H", "Pd", "H", "Pd", "H", "Pd", "H", "Pd", "H", "Pd", "H", "Pd", "H", "Pd", "H"], "cartesian_positions_angstrom": [[-3.916, 3.389, -16.142], [-6.602, 4.165, -15.737], [-1.19, 2.358, -15.909], [0.468, 5.535, -15.874], [-4.854, 8.758, -15.808], [-3.364, 5.182, -15.637], [0.657, 9.029, -15.731], [-3.975, 10.411, -15.469], [-1.38, 7.304, -15.38], [-3.727, 6.891, -15.444], [-0.586, 3.912, -15.229], [-1.117, 9.094, -15.201], [-5.459, 7.066, -14.903], [-2.839, 9.216, -14.723], [-1.842, 1.266, -14.503], [-2.266, 4.054, -14.814], [-4.721, 5.442, -14.398], [1.244, 5.796, -14.147], [-4.579, 2.648, -14.018], [-5.743, 3.983, -13.928], [-1.419, 6.712, -13.63], [-2.826, 3.608, -13.178], [3.382, 7.522, -13.274], [0.642, 7.781, -12.992], [-3.595, 9.002, -12.955], [-0.617, 4.444, -12.924], [0.354, 2.202, -12.76], [-5.7, 7.869, -12.633], [-4.195, 6.06, -12.582], [-2.173, 7.93, -12.584], [-0.918, 9.361, -12.244], [-4.505, 3.988, -11.471], [-2.002, 1.532, -11.453], [2.033, 6.348, -11.448], [-6.885, 3.529, -11.256], [-1.926, 5.488, -11.153], [0.476, 4.165, -10.782], [0.154, 1.792, -10.274], [-3.896, 6.617, -10.219], [-3.758, 9.033, -10.262], [-4.118, 3.893, -10.016], [-0.043, 8.823, -10.007], [-0.026, 6.467, -9.924], [-1.865, 1.863, -8.928], [-1.924, 9.61, -8.842], [-5.688, 5.868, -8.85], [2.002, 5.752, -8.875], [-2.023, 5.815, -8.775], [-5.714, 3.884, -7.526], [-1.96, 3.805, -7.551], [2.002, 7.687, -7.505], [1.877, 3.875, -7.448], [-1.951, 7.732, -7.407], [0.042, 7.691, -6.134], [-3.836, 3.834, -6.127], [-3.888, 7.702, -6.09], [-7.637, 3.848, -6.13], [-0.056, 3.851, -6.132], [0.0, 9.616, -4.76], [-3.846, 5.77, -4.76], [-3.846, 9.616, -4.76], [0.0, 1.923, -4.76], [0.0, 5.77, -4.76], [1.923, 5.77, -3.4], [-1.923, 1.923, -3.4], [-1.923, 5.77, -3.4], [-1.923, 9.616, -3.4], [-5.77, 5.77, -3.4], [1.923, 7.693, -2.04], [-1.923, 3.846, -2.04], [-1.923, 7.693, -2.04], [-5.77, 3.846, -2.04], [-5.77, 7.693, -2.04], [-3.846, 7.693, -0.68], [-7.693, 3.846, -0.68], [0.0, 3.846, -0.68], [0.0, 7.693, -0.68], [-3.846, 3.846, -0.68], [-3.846, 9.616, 0.68], [0.0, 1.923, 0.68], [0.0, 5.77, 0.68], [0.0, 9.616, 0.68], [-3.846, 5.77, 0.68], [-1.923, 5.77, 2.04], [-1.923, 9.616, 2.04], [-5.77, 5.77, 2.04], [1.923, 5.77, 2.04], [-1.923, 1.923, 2.04], [-1.923, 7.693, 3.4], [-5.77, 3.846, 3.4], [-5.77, 7.693, 3.4], [1.923, 7.693, 3.4], [-1.923, 3.846, 3.4], [0.0, 3.846, 4.76], [0.0, 7.693, 4.76], [-3.846, 3.846, 4.76], [-3.846, 7.693, 4.76], [-3.846, 11.539, 4.76], [-0.094, 5.772, 6.123], [0.005, 9.614, 6.102], [-3.829, 5.769, 6.163], [-3.812, 9.603, 6.106], [0.05, 1.93, 6.106], [-1.885, 1.889, 7.4], [1.88, 5.797, 7.324], [-5.74, 5.716, 7.554], [-1.957, 5.762, 7.653], [-1.882, 9.643, 7.518], [1.684, 3.955, 8.728], [-2.058, 3.677, 8.898], [1.961, 7.655, 8.703], [-1.923, 7.86, 9.063], [-5.953, 3.819, 8.973], [-4.032, 6.696, 9.392], [-3.975, 2.638, 9.86], [-4.021, 11.192, 10.316], [1.385, 5.719, 10.49], [-3.828, 8.821, 10.604], [-0.08, 3.756, 10.29], [0.798, 8.076, 10.729], [-1.619, 5.651, 10.328], [-4.012, 4.745, 10.909], [-1.511, 2.127, 11.404], [-6.324, 5.779, 11.063], [-5.596, 3.314, 12.034], [-1.464, 8.21, 11.449], [-3.905, 6.896, 12.161], [3.755, 8.314, 12.557], [-4.176, 9.758, 12.807], [-5.894, 6.942, 12.345], [-2.718, 4.253, 12.856], [-1.066, 9.538, 12.696], [0.225, 4.088, 12.68], [0.884, 6.973, 12.938], [-5.226, 3.746, 13.699], [-0.873, 7.242, 12.91], [1.489, 5.201, 13.47], [-2.436, 2.432, 12.959], [-3.256, 5.831, 13.496], [-3.824, 8.062, 13.48], [-1.134, 5.084, 13.415], [-1.576, 1.483, 14.207], [-1.789, 6.531, 14.251], [-6.714, 4.066, 14.602], [-4.3, 2.415, 14.407], [-5.305, 7.846, 14.494], [-3.671, 10.063, 14.666], [-0.728, 2.988, 14.755], [-5.886, 5.995, 14.805], [1.251, 7.445, 14.664], [-1.332, 8.395, 14.894], [-3.438, 4.034, 14.722], [0.493, 2.663, 15.992], [-5.44, 3.752, 16.307], [2.527, 6.583, 15.724], [-3.59, 7.275, 16.089], [-2.044, 3.876, 15.801], [-0.305, 0.831, 16.046], [0.012, 7.792, 15.943], [1.233, 4.277, 15.801], [-4.462, 5.296, 15.754], [-3.241, 1.877, 15.934], [-2.747, 8.953, 15.843], [-0.95, 6.172, 15.944], [-1.683, 1.367, 17.394], [-4.132, 9.493, 16.951], [0.209, 5.23, 17.257], [-5.829, 6.235, 17.631], [-4.321, 2.623, 17.335], [1.277, 6.825, 17.059], [-2.307, 6.482, 17.26], [-0.74, 3.56, 17.123], [-6.861, 3.988, 17.4], [-1.418, 8.72, 17.801], [-4.845, 7.783, 17.424], [-3.095, 4.814, 16.937], [-0.226, 7.861, 18.946], [1.565, 4.652, 18.544], [-2.061, 3.9, 18.766], [-0.308, 1.092, 18.64], [-2.673, 9.31, 18.909], [-0.944, 6.178, 18.395], [-4.7, 5.159, 18.74], [-3.096, 1.617, 18.357], [2.308, 6.472, 18.688], [-3.663, 6.794, 18.514], [0.626, 2.816, 18.9], [-5.588, 3.318, 18.532]]}}], "notes_on_the_results": {"notes": ["in all of its cells the two crystals have mixed, so the interface isn't abrupt: the barrier there is that of the mixed layer found, and not of the contact's own crystal and face, and the interface energy includes the heat of that reaction, as far as this thin cell and short search let it go", "the search could add or remove atoms at the chemical potentials given, as if from a reservoir, and the interface energy includes what that gained; had the two crystals been their only source, with pure elements left over, the same cells would give −0.82 J/m², or less if those elements reacted in turn", "in cells 1, 2 and 3 the thin contact has sheared, changed its structure or lost its order, as most atoms in its middle have left its crystal's sites, and the interface energy includes what that gained"]}, "run_times": ["structure search with the learned potential PET-MAD, 7 runs (117 to 240 atoms): 536 to 1,442 s each on 16 vCPUs (AMD EPYC, Intel Xeon).", "r²SCAN relaxation in our DFT code, 4 runs (117 to 231 atoms): 72 to 870 s each on 16 vCPUs (AMD EPYC, Intel Xeon).", "r²SCAN single point in our DFT code (117 atoms): 340 s on 16 vCPUs (AMD EPYC).", "r²SCAN single point in our DFT code, 2 runs (188 to 215 atoms): 187 to 334 s each on 16 vCPUs (AMD EPYC).", "r²SCAN single point in our DFT code (231 atoms): 212 s on 60 vCPUs (AMD EPYC)."]}